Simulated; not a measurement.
{"conductor": "Ru (hcp)", "space_group": "P6_3/mmc (194)", "shape": "a free-standing wire along [0001]", "atoms_in_the_bare_cut's_repeat": "Ru6", "nominal_diameter_nm_at_r²SCAN's_lattice": 0.49, "series": ["The wires of Ru (hcp) along [0001]"], "about": "The ballistic conductance counts the channels that are open along the current, with the atoms at rest. It's the most that this perfect periodic structure could pass, with ideal contacts, and isn't a resistivity: a real line conducts far less once it's longer than a mean free path, and roughness can scatter its surface's states most.", "method": "Plane-wave PAW DFT in VASP, in r²SCAN, PBEsol and RPBE, at 450 eV, with the datasets Ru_pv, about 11 Å of vacuum and no dipole correction. The structure is r²SCAN's, and in PBEsol and RPBE it's scaled evenly to that method's own bulk volume, without being relaxed again. The self-consistent run, which gives the work function, has a Gaussian smearing of 0.06 eV, and k-points that span 60 Å or more. In its fixed potential we took the bands and their slopes at 67 k-points in r²SCAN, on a mesh that is 5 times as fine near the Fermi level. Our own script then continued each level linearly across its cell of that mesh, found the chemical potential at 300 K, and averaged the number of open channels over the electrons' energies. The bulk's values are calculated likewise, along the same direction. The nominal diameter and cross-section are those of a cylinder that holds the conductor's atoms at the bulk's mean volume for an atom. The excess energy is at 0 K, over as much of the bulk crystal as its atoms make. 1 fΩ m² is 10⁻¹⁵ Ω m², and one quantum is 77.5 µS.", "structure_found_by": "Of the round cuts of about this diameter through the crystal, we took the one that breaks the fewest bonds for its girth, by a count of bonds and not by DFT. It keeps r²SCAN's bulk lattice along its axis, in the shortest repeat. PBEsol relaxed all its atoms, both as cut and from a shaken start with no symmetry. The shaken one ended 0.949 eV lower, and r²SCAN then relaxed that. Longer repeats and other packings weren't searched, so it needn't be the lowest form, and a real wire might reconstruct or break up. r²SCAN's relaxation has 0.1 eV of smearing, and k-points that span 40 Å or more. With those it also tried a start with parallel moments and one with mixed signs. The cell is 0.327 eV lower with moments, so it was relaxed again with them, and the other methods start from those. Each method's final run also started from larger moments, whose state is taken, with no further relaxation, if it's over 3 meV lower. r²SCAN was also searched again with its final run's settings, from parallel and mixed moments, and the lowest settled state is taken if it's over 3 meV lower, in that method alone and with no further relaxation. Another magnetic order may be lower still.", "tests": "Our sums gave free electrons' exact conductance within 1% in one, two and three dimensions, but they can miscount at a node or a small gap, usually upwards, unless the mesh there is very fine. Several metals' bulk conductances are within about 1% of those that a second code, our DFT code, gave by another method, and CoSi's and CuAl2's within 3%. A finer mesh moved most tested bulks' by at most about 1%. In six wires, of Cu, Ru, Mo, NiAl, CoSi and NbAs, a cutoff of 600 eV, 5 Å more vacuum or denser k-points in the self-consistent run moved r²SCAN's conductance by at most 1.3%, its excess energy by 0.2% and its work function by 0.09 eV (2%). Two other settings matter more. ", "lab_check": "The conductance hasn't been checked against measurements. The work functions missed our check, on 24 clean faces of ten elements, in films of 1.5 nm or more, against Derry, Kern and Worth's recommended values (as arXiv:1902.07811 quotes them). On average r²SCAN's were 0.28 eV (5.9%) off, PBEsol's 0.20 eV (4.2%) and RPBE's 0.41 eV (8.7%), mostly too low, where our mark was 5%. Their changes between faces were 38 to 43% off, against a mark of 35%, though about 89% had the right sign.", "doubts": ["Some of these results are doubtful; see the notes after them."], "results": {"r²SCAN": {"ballistic_conductance_along": {"[0001]": {"in_quanta_of_2e2_over_h": 3.89, "per_area_of_the_cross_section_per_fOhm_m2": 1.58, "the_bulk's_per_fOhm_m2": 1.68, "over_the_bulk's": 0.942, "quanta_with_the_chemical_potential_shifted_by_eV": {"-0.2": 3.21, "-0.1": 3.52, "+0.1": 4.0, "+0.2": 4.14}, "percent_in_the_up_spin": 38, "conductivity_over_the_bulk's_if_all_states_had_one_lifetime": 0.718}}, "density_of_states_at_the_chemical_potential_per_eV_and_atom_of_the_conductor": 0.813, "the_bulk's_density_of_states": 0.771, "work_function_eV": 4.46, "excess_energy_eV_per_atom": 2.236, "excess_energy_per_nominal_surface_J_m2": 3.26, "moments_in_the_atoms'_spheres_muB": {"least": 0.33, "most": 0.33, "sum": 1.98}}, "PBEsol": {"lengths_scaled_by": 0.9942, "ballistic_conductance_along": {"[0001]": {"in_quanta_of_2e2_over_h": 3.92, "per_area_of_the_cross_section_per_fOhm_m2": 1.61, "the_bulk's_per_fOhm_m2": 1.69, "over_the_bulk's": 0.952, "quanta_with_the_chemical_potential_shifted_by_eV": {"-0.2": 4.57, "-0.1": 4.0, "+0.1": 3.99, "+0.2": 3.99}, "percent_in_the_up_spin": 39, "conductivity_over_the_bulk's_if_all_states_had_one_lifetime": 0.595}}, "density_of_states_at_the_chemical_potential_per_eV_and_atom_of_the_conductor": 1.01, "the_bulk's_density_of_states": 0.777, "work_function_eV": 4.58, "excess_energy_eV_per_atom": 2.421, "excess_energy_per_nominal_surface_J_m2": 3.57, "moments_in_the_atoms'_spheres_muB": {"least": 0.27, "most": 0.27, "sum": 1.62}}, "RPBE": {"lengths_scaled_by": 1.0099, "ballistic_conductance_along": {"[0001]": {"in_quanta_of_2e2_over_h": 3.83, "per_area_of_the_cross_section_per_fOhm_m2": 1.53, "the_bulk's_per_fOhm_m2": 1.65, "over_the_bulk's": 0.925, "quanta_with_the_chemical_potential_shifted_by_eV": {"-0.2": 4.11, "-0.1": 3.62, "+0.1": 3.99, "+0.2": 3.99}, "percent_in_the_up_spin": 39, "conductivity_over_the_bulk's_if_all_states_had_one_lifetime": 0.621}}, "density_of_states_at_the_chemical_potential_per_eV_and_atom_of_the_conductor": 0.999, "the_bulk's_density_of_states": 0.845, "work_function_eV": 4.35, "excess_energy_eV_per_atom": 1.949, "excess_energy_per_nominal_surface_J_m2": 2.78, "moments_in_the_atoms'_spheres_muB": {"least": 0.31, "most": 0.31, "sum": 1.86}}, "PBEsol+SOC": {"no_result": "It's magnetic in PBEsol, and we added spin–orbit coupling only where there are no moments."}}, "agreement_on_the_conductance_per_area": {"[0001]": {"range_across_methods_as_percent_of_their_mean": 6, "it_is": "below the bulk's in every method"}}, "inside_the_wire": {"about": "In r²SCAN. The shares of the conductance along [0001] weigh each state by its projections on the atoms' spheres, which favour d orbitals.", "a_bond_joins_atoms_of_the_ideal_cut_within_A": 3.17, "percent_of_the_bulk's_bonds_lost": 50, "mean_change_in_a_bond's_length_percent": -4.5, "widest_distance_across_between_nuclei_A": 2.8, "percent_of_atoms_that_lost_a_bond": 100, "percent_of_the_conductance_on_those": 100}, "structure_in_r²SCAN": {"repeat_A": [[4.2646, 0.0, 0.0]], "currents'_directions": {"[0001]": [1.0, 0.0, 0.0]}, "atoms_A": [["Ru", 1.071, 4.867, 6.576], ["Ru", 3.204, 2.417, 5.167], ["Ru", 1.071, 3.298, 4.657], ["Ru", 3.203, 4.865, 5.559], ["Ru", 1.072, 2.42, 6.975], ["Ru", 3.204, 3.302, 7.482]], "their_moments_muB": [0.4, 0.4, 0.4, 0.4, 0.4, 0.4]}, "notes_on_the_results": {"doubts": ["It has moments in r²SCAN, unlike the bulk in these runs. r²SCAN tends to overestimate a metal's moments, so they may be too large or spurious."]}, "run_times": ["r²SCAN relaxation of a bulk crystal, in VASP, 2 runs (2 atoms): 24 to 67 s each on 16 vCPUs (AMD EPYC).", "r²SCAN bands of a bulk crystal, in VASP (2 atoms): 178 s on 16 vCPUs (AMD EPYC).", "PBEsol relaxation of a bulk crystal, in VASP, 2 runs (2 atoms): 9 to 29 s each on 16 vCPUs (AMD EPYC).", "PBEsol bands of a bulk crystal, in VASP (2 atoms): 74 s on 16 vCPUs (AMD EPYC).", "RPBE relaxation of a bulk crystal, in VASP, 2 runs (2 atoms): 18 to 44 s each on 16 vCPUs (AMD EPYC, Intel Xeon).", "RPBE bands of a bulk crystal, in VASP (2 atoms): 67 s on 16 vCPUs (AMD EPYC).", "PBEsol bands with spin–orbit coupling of a bulk crystal, in VASP (2 atoms): 340 s on 16 vCPUs (AMD EPYC).", "PBEsol relaxation of a wire, in VASP, 2 runs (6 atoms): 75 to 159 s each on 16 vCPUs (AMD EPYC, Intel Xeon).", "r²SCAN relaxation of a wire, in VASP, 2 runs (6 atoms): 70 to 1,224 s each on 16 vCPUs (AMD EPYC, Intel Xeon).", "r²SCAN single point of a wire, in VASP, 5 runs (6 atoms): 113 to 621 s each on 16 vCPUs (AMD EPYC, Intel Xeon).", "r²SCAN bands of a wire, in VASP (6 atoms): 1,113 s on 16 vCPUs (Intel Xeon).", "r²SCAN single point of a bulk crystal, in VASP (2 atoms): 27 s on 16 vCPUs (AMD EPYC).", "PBEsol bands of a wire, in VASP (6 atoms): 479 s on 16 vCPUs (Intel Xeon).", "PBEsol single point of a wire, in VASP (6 atoms): 68 s on 16 vCPUs (AMD EPYC).", "PBEsol single point of a bulk crystal, in VASP (2 atoms): 78 s on 16 vCPUs (AMD EPYC).", "RPBE bands of a wire, in VASP (6 atoms): 472 s on 16 vCPUs (Intel Xeon).", "RPBE single point of a wire, in VASP (6 atoms): 92 s on 16 vCPUs (AMD EPYC).", "RPBE single point of a bulk crystal, in VASP (2 atoms): 18 s on 16 vCPUs (AMD EPYC)."]}